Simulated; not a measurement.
{"formula": "Ca8ZnAl2", "space_group": "C2/m", "property": "orbital make-up of the electronic states", "method": {"name": "r²SCAN, with Löwdin's projections of the states", "program": "our DFT code", "known_error": "In our tests on 61 crystals, our DFT code and VASP agreed within 0.05 eV on a centre and 1 point on a share nine times in ten, but another choice of orbitals often changes a share by 10 to 60% of itself, and typically moves a centre by 0.1 eV, or by 0.3 for an early metal's d and 0.7 for a metal's p."}, "notes": ["Our DFT code projects the states on free atoms' orbitals, made orthogonal by Löwdin's method, and our own script averages over energy, so counts and shares are approximate.", "A shell's centre is the mean energy of the middle 80% of its filled states, over all its element's atoms, and its marks are the means around their 10% and 90% points. Its count includes its share of the bonds, so a formally empty shell has one too.", "In our tests against measurement (in arXiv:1505.05245 and arXiv:2007.11150), r²SCAN put the d states of Zn and Cd 1.6 to 3.2 eV too high.", "Energies are from the Fermi level, and states are counted down to −17 eV. A shell may have gaps between its marks, so its centre is a mean and needn't be a level. Weight in a distant band can pull a mark far out, and the centre too.", "Densities of states are of both spins, and are converged to about 5%, except beside narrow peaks and in dips. Those at the Fermi level are averaged over about 0.1 eV, so beside a steep edge they take in its tail.", "The rest of the states lies in shells that aren't named, such as most elements' outer s, or in no orbital, as between the atoms. Most metals' empty p shells aren't projected on, so their neighbours' counts and shares take in part of that weight.", "The empty d shell of Ca is projected on for the shares, and not for the counts.", "The d shell of Ca is wide enough to take in part of the neighbours' states, so its weight at the Fermi level can be too high."], "structure": {"cell": {"a": 18.761, "b": 5.381, "c": 7.425, "beta": 109.78}, "sites": [["Ca", "4i", 0.0985, 0, 0.4421], ["Ca", "4i", 0.1634, 0, 0.955], ["Ca", "4i", 0.2973, 0, 0.703], ["Ca", "4i", 0.4746, 0, 0.2131], ["Zn", "2a", 0, 0, 0], ["Al", "4i", 0.3205, 0, 0.3012]], "relaxed_in": "r²SCAN", "starting_structure": "a calculated one from the Alexandria database"}, "values": {"filled_shells": {"Zn 3d": {"electrons_per_atom": 10.0, "centre_eV": -6.94, "lower_mark_eV": -7.0, "upper_mark_eV": -6.9}, "Al 3p": {"electrons_per_atom": 3.8, "centre_eV": -1.04, "lower_mark_eV": -2.2, "upper_mark_eV": -0.3}}, "states_at_the_fermi_level_per_eV_per_atom": 0.27, "mean_states_per_eV_per_atom_in_ranges_from_the_fermi_level": {"−1.5 to 0 eV": 0.72, "−0.3 to 0 eV": 0.7, "0 to 0.3 eV": 0.31, "0 to 1.5 eV": 0.83}, "shares_at_the_fermi_level_percent": {"Ca 3d": 57, "Al 3p": 17, "the rest": 26}, "states_at_the_fermi_level_per_eV_per_atom_of_its_element": {"Ca 3d": 0.21, "Zn 3d": 0.002, "Al 3p": 0.25}}, "ground_state": {"method": "r²SCAN", "program": "our DFT code", "energy_above_hull_meV_per_atom": 9, "magnetic_order": "antiferromagnetic", "kind_of_order_is_decided_in_this_method": false}, "notes_on_the_results": {"notes": ["Within 1.5 eV of the Fermi level the density of states, per eV and atom and averaged over about 0.1 eV, is highest (1.50) at +1.45 eV. Within 1.5 eV of the Fermi level it is lowest (0.23) at +0.05 eV.", "The remaining notes are on the crystal's structure and ground state.", "The magnetic order is undecided, since the lowest states are too close to rank with confidence. Each spin is spread over several atoms or lies between them. The spin density's absolute value adds up to 1.68 μB per formula unit, and the moments within atomic spheres, without their signs, to 0.14. The state that counts as parallel spins has a net moment of 0.15 μB per formula unit, though part of that state's own spin density is opposed, so that its absolute value adds up to 0.83. DFT often gives a metal weak moments that the real one lacks, so this one's may not be real."]}, "run_times": {"this_property": ["Our DFT code, r²SCAN single point with density of states, 4 runs (22 atoms, 80 k-points, 576-point k-mesh for the density of states, spin-polarised): 9.3 to 21 min each on 16 vCPUs (Intel Xeon), summing to 62 min.", "Of these, the runs added for the analysis of the shells (methods run: r²SCAN) used 8.0 vCPU-hours.", "Of these, the runs added for the analysis of the Fermi level (methods run: r²SCAN) used 8.5 vCPU-hours.", "A calculation may also rest on runs that weren't added for it."]}}